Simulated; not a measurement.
{"formula": "Ta4SnB3", "space_group": "P6_3/mmc", "property": "relaxed structure and formation energy", "method": {"name": "r²SCAN", "program": "dft", "known_error": "On alloys and other crystals with few anions or none in our tests, it missed measured formation enthalpies by 0.05 eV per atom and volumes by 1.5% on average. Its competing phases and elements may have used any of our builds. Put on one zero, their energies agreed within 0.13 meV per atom in nine of ten, but about one magnetic run in fifty ended in another state."}, "notes": ["A learned potential took the relaxation's first steps, and DFT finished it. No distortion of lower symmetry was looked for, except any that an order of spins or orbitals brings, so the crystal may be unstable against one.", "The values with spin–orbit coupling rest on a further run, with no atom moved. All the others leave it out.", "The hull is built from a list of measured and predicted phases of these elements, in the same method. Most of those were relaxed by a learned potential and then loosely by DFT, which in a few left the potential's cell as it was.", "In our tests the cohesive energies of 22 transition metals missed by 0.4 eV per atom on average, and a compound carries its elements' errors in proportion.", "The states at the Fermi level are averaged over about 0.1 eV.", "A label such as Ta1 counts that element's sites, in the structure's order.", "Our list of phases has no other structure of this formula, so none was compared.", "r²SCAN puts grey tin, the reference for Sn, about 0.1 eV per atom too far below white tin, the metal (against the real difference in Mehl et al., arXiv:2010.07168). So a metal's formation energy can be about 0.1 eV too high for each Sn atom, as our fit to measured intermetallics also finds, with a wide scatter. That changes its energy above the hull only where elemental Sn is a competing phase."], "values": {"formation_energy_eV_per_atom": -0.583, "energy_above_hull_meV_per_atom": 102, "cohesive_energy_eV_per_atom": 7.29, "band_gap_eV": 0.0, "states_at_fermi_level_per_eV_per_atom": 0.22, "unenhanced_sommerfeld_coefficient_mJ_per_K2_per_mol_of_atoms": 0.51, "density_g_per_cm3": 12.89, "volume_Å3_per_atom": 14.09, "magnetic_order": "none", "formation_energy_with_spin_orbit_eV_per_atom": -0.588, "band_gap_with_spin_orbit_eV": 0.0, "states_at_fermi_level_with_spin_orbit_per_eV_per_atom": 0.23, "dimensions_of_bonding": 3, "is_polar": false, "nearest_neighbours_Å": {"Ta–B": 2.23, "Ta–Sn": 2.95}, "neighbours": {"Ta1": "3 B at 2.23 Å, 3 Sn at 2.95 Å and 9 Ta (3 at 3.16 and 6 at 3.27 Å)", "Ta2": "6 B (3 at 2.28 and 3 at 2.33 Å) and 12 Ta (3 at 3.16, 3 at 3.18 and 6 at 3.27 Å) [TaB₆ octahedron]", "Sn": "6 Ta at 2.95 Å and 6 Sn at 3.27 Å [anticuboctahedron]", "B1": "6 Ta at 2.28 Å", "B2": "6 Ta (3 at 2.23 and 3 at 2.33 Å)"}, "lowest_mixture_of_other_formulas": [{"formula": "Ta3B2", "space_group": "P4/mbm", "share_of_atoms": 0.625, "formation_energy_eV_per_atom": -0.741, "structure_is_from": "the Materials Project"}, {"formula": "TaB", "space_group": "Cmcm", "share_of_atoms": 0.25, "formation_energy_eV_per_atom": -0.884, "structure_is_from": "the Materials Project"}, {"formula": "Sn", "share_of_atoms": 0.125}], "energy_above_that_mixture_meV_per_atom": 102}, "structure": {"cell": {"a": 3.271, "c": 24.327}, "sites": [["Ta", "4e", 0, 0, 0.1567], ["Ta", "4f", "1/3", "2/3", 0.0526], ["Sn", "2c", "1/3", "2/3", 0.25], ["B", "2a", 0, 0, 0], ["B", "4f", "1/3", "2/3", 0.6083]], "relaxed_in": "r²SCAN", "before_relaxation": {"source": "a calculated one from the Open Quantum Materials Database", "space_group": "P6_3/mmc", "cell": {"a": 3.279, "c": 24.48}, "sites": [["Ta", "4e", 0, 0, 0.1567], ["Ta", "4f", "1/3", "2/3", 0.0526], ["Sn", "2c", "1/3", "2/3", 0.25], ["B", "2a", 0, 0, 0], ["B", "4f", "1/3", "2/3", 0.608]]}}, "notes_on_the_results": {"notes": ["The formation energy is relative to bcc Ta, grey Sn and α-rhombohedral B.", "No lower state came from starting with parallel spins.", "Its electrons could fill whole bands, but these overlap the next by at least 1.62 eV."]}, "run_times": {"relaxation_and_ground_state": ["The learned potential PET-MAD, first guess at the structure, which DFT may not use (16 atoms): 14 s on 4 vCPUs (AMD EPYC).", "r²SCAN single point, 5 runs (16 atoms): from 16 s (49 k-points, spin-polarised) to 34 s (242 k-points, spin-polarised, light settings) on 4 vCPUs (Intel Xeon), summing to 2.1 min.", "r²SCAN relaxation (16 atoms, 288 k-points, 5 steps): 18 s on 16 vCPUs (Intel Xeon).", "r²SCAN single point with band energies (16 atoms, 288 k-points, bands at 106 k-points): 21 s on 16 vCPUs (Intel Xeon).", "r²SCAN single point with density of states (16 atoms, 162 k-points, 1,296-point k-mesh for the density of states): 7 s on 16 vCPUs (AMD EPYC).", "r²SCAN+SOC single point with density of states (16 atoms, 162 k-points, 1,296-point k-mesh for the density of states): 33 s on 16 vCPUs (Intel Xeon).", "Together these used 30 vCPU-minutes."]}}